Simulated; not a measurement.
{"formula": "Bi2FeTiO6", "space_group": "Pm", "property": "effective masses", "method": {"name": "r²SCAN+U without spin–orbit coupling or phonons, as the bare bands' conductivity masses, averaged over each edge's carriers at 300 K", "program": "The DFT code and BoltzTraP2 26.3.1"}, "notes": ["A carrier's mass is the harmonic mean over directions.", "The distance to the next band is the least at one k-point, among the states within 0.1 eV of the edge.", "Spin–orbit coupling on its heavy atoms can change the masses markedly.", "The moments are held in their order, which a real crystal may have lost at 300 K. Another order, even of nearly the same energy, can halve or double a heavy mass.", "These masses can depend strongly on the U, and with the same U two codes differed by a quarter in one of our tests. Real carriers in such a crystal may hop as small polarons, which are left out.", "The remaining notes are on the crystal's structure and ground state.", "In our tests on oxides, the gap in r²SCAN with a U missed measured ones by 0.5 eV on average, and was about as often too wide as too narrow.", "With spin–orbit coupling a gap in r²SCAN+U is usually too narrow, so it needn't be nearer the real one than the gap without.", "r²SCAN+U can choose the wrong magnetic order, or give one to a crystal that really has none."], "caution": "Some of these results are doubtful; see the notes after them.", "values": {"electron_mass_mₑ": 0.41, "electron_masses_by_direction_mₑ": {"along c": 0.36, "along b": 0.42, "along a": 0.46}, "electron_density_of_states_mass_mₑ": 0.4, "effective_density_of_conduction_states_at_300_K_per_cm3": 6.5e+18, "distance_to_the_next_conduction_band_of_its_spin_eV": 0.98, "hole_mass_mₑ": 21, "hole_masses_by_direction_mₑ": {"at 6° from [101]": 16, "along b": 20, "at 12° from [10−1]": 32}, "hole_density_of_states_mass_mₑ": 17, "effective_density_of_valence_states_at_300_K_per_cm3": 1.8e+21, "distance_to_the_next_valence_band_of_its_spin_eV": 1.24}, "structure": {"cell": {"a": 4.851, "b": 5.385, "c": 5.381, "beta": 91.06}, "sites": [["Bi", "1a", 0, 0, 0], ["Bi", "1b", 0.0307, 0.5, 0.5406], ["Fe", "1a", 0.4573, 0, 0.5546], ["Ti", "1b", 0.4256, 0.5, 0.0709], ["O", "1a", 0.8438, 0, 0.62], ["O", "1b", 0.7889, 0.5, 0.0712], ["O", "2c", 0.2868, 0.2596, 0.821], ["O", "2c", 0.2952, 0.2621, 0.3093]], "relaxed_in": "r²SCAN+U (U = 2.5 eV on Fe and 1.4 eV on Ti)", "starting_structure": "a calculated one from the Alexandria database"}, "ground_state": {"method": "r²SCAN+U", "program": "dft", "energy_above_hull_meV_per_atom": 46, "magnetic_order": "antiferromagnetic"}, "notes_on_the_results": {"notes": ["The magnetic cell is twice as large as the crystal's primitive cell. That folds the bands, so the next band can be the same one, brought from another wavevector.", "The remaining notes are on the crystal's structure and ground state.", "Another structure of this formula, one from the Materials Project in space group P1, lies 7 meV per atom below the crystal."], "on_the_method": {"known_error": "We have no test on magnets or on bands as narrow as its holes', whose masses depend strongly on the functional and the U, and whose real carriers often hop as small polarons."}}, "run_times": {"this_property": ["r²SCAN+U single point with band energies, 7 runs (20 atoms, 144 k-points, spin-polarised): from 32 s (bands at 1 k-point) to 2.5 min (bands at 320 k-points) on 16 vCPUs (AMD EPYC), summing to 8.8 min.", "BoltzTraP2, band interpolation and Boltzmann transport (20 atoms, 4 bands, 339 irreducible k-points): 17 s on 4 vCPUs (AMD EPYC).", "Together these used 2.4 vCPU-hours."]}}